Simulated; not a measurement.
{"formula": "RbLiS", "space_group": "P4/nmm", "property": "effective masses", "method": {"name": "r²SCAN without spin–orbit coupling or phonons, as the bare bands' conductivity masses, averaged over each edge's carriers at 300 K", "program": "The DFT code and BoltzTraP2 26.3.1", "known_error": "In our tests against HSE06 with spin–orbit coupling, r²SCAN's mean masses were 8% off for the electrons of 12 semiconductors and 13% off for the holes of nine, which were mostly too light."}, "notes": ["A carrier's mass is the harmonic mean over directions.", "The distance to the next band is the least at one k-point, among the states within 0.1 eV of the edge.", "Spin–orbit coupling splits a degenerate valence top, and can make the holes' density-of-states mass lighter.", "The remaining notes are on the crystal's structure and ground state.", "The gap in r²SCAN is typically 20 to 30% too narrow, by our tests."], "caution": "The crystal's structure or ground state is in some doubt; see the notes after the results.", "structure": {"origin_choice": 2, "cell": {"a": 4.41, "c": 7.266}, "sites": [["Rb", "2c", 0.25, 0.25, 0.3407], ["Li", "2a", 0.75, 0.25, 0], ["S", "2c", 0.25, 0.25, 0.8247]], "relaxed_in": "r²SCAN", "starting_structure": "a measured one from the Crystallography Open Database"}, "values": {"electron_mass_mₑ": 0.36, "electron_masses_by_direction_mₑ": {"in the ab plane": 0.4, "along c": 0.31}, "electron_density_of_states_mass_mₑ": 0.36, "effective_density_of_conduction_states_at_300_K_per_cm3": 5.4e+18, "conduction_bottom_at": "Γ", "distance_to_the_next_conduction_band_eV": 0.44, "hole_mass_mₑ": 1.6, "hole_masses_by_direction_mₑ": {"in the ab plane": 1.2, "along c": 8.4}, "hole_density_of_states_mass_mₑ": 3.3, "effective_density_of_valence_states_at_300_K_per_cm3": 1.5e+20, "valence_top_at": "Z", "distance_to_the_next_valence_band_eV": 0.0}, "ground_state": {"method": "r²SCAN", "program": "dft", "energy_above_hull_meV_per_atom": 0, "magnetic_order": "none"}, "notes_on_the_results": {"notes": ["Two bands meet at the valence top.", "The remaining notes are on the crystal's structure and ground state.", "Learned potentials relaxed some other structures of this formula and put them higher, and DFT didn't calculate them, so one may still be lower."]}, "run_times": {"this_property": ["r²SCAN single point with band energies, 5 runs (6 atoms, 64 k-points): from 4 s (bands at 1 k-point) to 17 s (bands at 257 k-points) on 4 vCPUs (AMD EPYC), summing to 42 s.", "r²SCAN single point with band energies, 2 runs (6 atoms, 64 k-points, bands at 320 k-points): 5 to 8 s each on 16 vCPUs (AMD EPYC).", "BoltzTraP2, band interpolation and Boltzmann transport (6 atoms, 4 bands, 494 irreducible k-points): 29 s on 4 vCPUs (AMD EPYC).", "Together these used 8.2 vCPU-minutes."]}}